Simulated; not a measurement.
{"formula": "TmTe", "space_group": "Fm-3m", "property": "the elastic constants, and the bulk, shear and Young's moduli, in a hybrid", "method": {"name": "small strains in a hybrid, starting from the crystal as relaxed in B3LYP", "program": "dft", "run_in": "B3LYP", "as_run": ["The DFT code strained the relaxed crystal in B3LYP. Its stresses aren't corrected for its coarse k-mesh, since r²SCAN may not hold this insulator's state."], "in_general": "The crystal is strained slightly along each independent direction, in the hybrid that relaxed it and its own magnetic order. Each cell's atoms are relaxed on a coarse k-mesh, and r²SCAN's change of stress on a fine one corrects for that, except in a magnetic or correlated insulator, or where a strain nearly closes r²SCAN's gap. The moduli are Hill's means at 0 K. The DFT code relaxes the crystal and each strained cell's atoms, and gives the stresses. Our own scripts combine them and fit the constants.", "caveats": ["Its ground states have the 4f electrons of Tm in the valence, without multiplets, so a moment is a spin moment alone. The real Tm²⁺ ion also has a larger orbital moment."]}, "caution": "Some of these results are doubtful; see the notes after them.", "structure": {"cell": {"a": 6.515}, "sites": [["Tm", "4a", 0, 0, 0], ["Te", "4b", 0.5, 0.5, 0.5]], "relaxed_in": "B3LYP", "starting_structure": "a measured one from the Crystallography Open Database"}, "values": {"bulk_modulus_in_GPa": 35, "shear_modulus_in_GPa": 25, "Young's_modulus_in_GPa": 60}, "notes_on_the_results": {"notes": ["The DFT code strained the relaxed crystal in B3LYP. Its stresses aren't corrected for its coarse k-mesh, since r²SCAN may not hold this insulator's state.", "Elastic constants in GPa (atoms relaxed under strains of about 1%, averaged over magnetic domains): C₁₁ = 80.6, C₁₂ = 12.3, C₄₄ = 20.1.", "A polycrystal, by Hill's mean: bulk modulus 35.0 GPa, shear modulus 24.9 GPa, Young's modulus 60.4 GPa, Poisson's ratio 0.21."]}, "run_times": {"this_calculation": ["B3LYP relaxation in a fixed cell for the elastic constants, 7 runs (8 atoms, 64 k-points, spin-polarised, 1 step): 5.2 to 14 min each on 16 vCPUs, summing to 57 min."]}}